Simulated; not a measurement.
{"formula": "FeIBr", "space_group": "P-1", "property": "band gap", "method": {"name": "HSE06, without phonons or spin–orbit coupling, but for the values that name the coupling", "program": "dft", "known_error": "In our tests on 44 magnetic insulators of 3d metals, HSE06 missed the measured gap, mostly an edge of absorption, by 0.7 eV on average, and was usually too wide."}, "notes": ["Whether the gap is direct is judged in the zone of the magnetic cell, which is twice as large as the crystal's primitive cell and folds its bands.", "Excitations within a partly filled d shell can absorb light far below this gap.", "That is with the moments along c, and is only an estimate, since a magnet's band edges may be other states in the two methods.", "The remaining notes are on the crystal's structure and ground state.", "r²SCAN+U+rVV10 can choose the wrong magnetic order, or give one to a crystal that really has none.", "With a U, an order of the d orbitals can distort a crystal far more than it really does."], "values": {"band_gap_eV": 3.1, "gap_type": "indirect, but nearly direct", "least_direct_gap_eV": 3.12, "band_gap_with_spin_orbit_eV": 3.05, "sizes_of_the_largest_moments_within_atomic_spheres_μB": {"Fe": 3.54}}, "structure": {"cell": {"a": 4.078, "b": 7.26, "c": 7.884, "alpha": 117.21, "beta": 103.59, "gamma": 91.53}, "sites": [["Fe", "2i", 0.0784, 0.2603, 0.1549], ["I", "2i", 0.1436, 0.9473, 0.2411], ["Br", "2i", 0.357, 0.5192, 0.7284]], "relaxed_in": "r²SCAN+U+rVV10 (U = 2.5 eV on Fe)", "starting_structure": "a calculated one from the Alexandria database"}, "ground_state": {"method": "r²SCAN+U+rVV10", "program": "dft", "energy_above_hull_meV_per_atom": 76, "band_gap_eV": 2.31, "band_gap_with_spin_orbit_eV": 2.26, "magnetic_order": "antiferromagnetic"}, "notes_on_the_results": {"notes": ["The gap with spin–orbit coupling is HSE06's, less the 0.05 eV that the coupling takes from the gap in r²SCAN+U+rVV10 on this structure.", "The remaining notes are on the crystal's structure and ground state.", "The crystal's relaxation began in space group C2/m with 6 atoms in the primitive cell, and didn't keep that symmetry."]}, "run_times": {"this_property": ["HSE06 single point with band energies (12 atoms, 3×3×3 k-mesh, bands at 8 k-points, spin-polarised): 2.0 min on 16 vCPUs (Intel Xeon)."]}}